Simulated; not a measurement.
{"formula": "Sr2IrBiN", "space_group": "P4/mmm", "property": "Mössbauer parameters", "of": {"nucleus": "193Ir"}, "method": {"name": "r²SCAN+rVV10", "program": "dft", "known_error": "These runs use's own PAW data, which differ from the ground state's."}, "notes": ["Spin–orbit coupling is left out, which can move the gradients at and beside Ir and Bi. In our tests it moved some heavy elements' by next to nothing, and Bi's in Bi₂Se₃ by over half."], "values": {"sites": {"Ir": {"isomer_shift_mm_per_s": 1.88, "quadrupole_splitting_mm_per_s": -8.82, "Vzz_1e21_V_per_m2": -57.2, "asymmetry": 0, "Vzz_axis": "along c (towards a neighbouring N)"}}}, "structure": {"cell": {"a": 5.74, "c": 3.721}, "sites": [["Sr", "2e", 0, 0.5, 0.5], ["Ir", "1a", 0, 0, 0], ["Bi", "1c", 0.5, 0.5, 0], ["N", "1b", 0, 0, 0.5]], "relaxed_in": "r²SCAN+rVV10", "starting_structure": "a calculated one from the Alexandria database"}, "ground_state": {"method": "r²SCAN+rVV10", "program": "dft", "energy_above_hull_meV_per_atom": 67, "magnetic_order": "none"}, "notes_on_the_results": {"notes": ["The parameters are for atoms at rest. Velocities are for the γ ray of 73 keV. The splitting has the sign of eQVzz, for the ground level's tabulated quadrupole moment Q of +751 mb (Stone, IAEA, INDC(NDS)-0833, 2021).", "By Löwdin's projections in the DFT code, Ir's d orbitals hold 7.73 electrons, and dxy + dx²−y² − (dxz + dyz)/2 − dz² is +1.07, with z along the axis of Vzz. These counts move charge from anions to cations, so they compare only between sites with like neighbours, and to about 0.03 electron. A positive imbalance makes Vzz more positive, but uneven p orbitals, which aren't counted, often outweigh it.", "The isomer shift is against Ir metal, from the density at the nucleus by a straight line that is fitted to the measured shifts of 7 sites. So few sites make the known error itself unsure, and five of them are complex ions, which we calculated in salts of our own choice."]}, "run_times": {"this_property": ["r²SCAN+rVV10 single point with electric field gradients (5 atoms, 3,000 k-points): 77 s on 4 vCPUs (Intel Xeon).", "r²SCAN+rVV10 single point with electric field gradients on a coarser k-mesh as a check (5 atoms, 1,536 k-points): 24 s on 4 vCPUs (Intel Xeon).", "r²SCAN+rVV10 single point (5 atoms, 648 k-points): 17 s on 4 vCPUs (AMD EPYC).", "Together these used 7.9 vCPU-minutes."]}}